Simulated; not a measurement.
{"formula": "CdTcO4I", "space_group": "C2/m", "property": "electric field gradients and quadrupole couplings", "method": {"name": "r²SCAN", "program": "dft", "known_error": "In our tests on 74 crystals, 83 quadrupole couplings of various elements lay typically 10% from the measured ones, and within 25% four times in five, though small ones can be far off."}, "notes": ["The gradients are for atoms at rest. Vzz is the tensor's principal value of largest size. A coupling is the size of eQVzz/h, for the isotope's tabulated quadrupole moment Q (Stone, IAEA, INDC(NDS)-0833, 2021). A site's number counts its element's sites in the structure's order.", "Spin–orbit coupling is left out, which can move the gradients at and beside I. In our tests it moved some heavy elements' by next to nothing, and Bi's in Bi₂Se₃ by over half.", "The remaining notes are on the crystal's structure and ground state.", "The gap of an oxide of Zn, Cd, In or tetravalent Sn in r²SCAN is often half the real one."], "structure": {"cell": {"a": 9.894, "b": 7.362, "c": 10.096, "beta": 119.28}, "sites": [["Cd", "4i", 0.0325, 0, 0.2062], ["Tc", "4i", 0.2856, 0, 0.6547], ["O", "4i", 0.1297, 0, 0.686], ["O", "4i", 0.2213, 0, 0.463], ["O", "8j", 0.102, 0.3121, 0.2654], ["I", "4i", 0.2375, 0, 0.0832]], "relaxed_in": "r²SCAN", "starting_structure": "a calculated one from the Alexandria database"}, "values": {"sites": {"Cd": {"Vzz_1e21_V_per_m2": 6.67, "asymmetry": 0.26}, "Tc": {"Vzz_1e21_V_per_m2": -1.13, "asymmetry": 0.02, "isotope": "99Tc", "quadrupole_coupling_size_MHz": 3.53, "highest_NQR_line_MHz": 0.589}, "O1": {"Vzz_1e21_V_per_m2": 4.77, "asymmetry": 0.08, "isotope": "17O", "quadrupole_coupling_size_MHz": 2.96, "highest_NQR_line_MHz": 0.886}, "O2": {"Vzz_1e21_V_per_m2": 4.71, "asymmetry": 0.05, "isotope": "17O", "quadrupole_coupling_size_MHz": 2.91, "highest_NQR_line_MHz": 0.873}, "O3": {"Vzz_1e21_V_per_m2": 4.73, "asymmetry": 0.12, "isotope": "17O", "quadrupole_coupling_size_MHz": 2.93, "highest_NQR_line_MHz": 0.876}, "I": {"Vzz_1e21_V_per_m2": -36.7, "asymmetry": 0.36, "Vzz_axis": "along b", "isotope": "127I", "quadrupole_coupling_size_MHz": 611, "highest_NQR_line_MHz": 179}}}, "ground_state": {"method": "r²SCAN", "program": "dft", "energy_above_hull_meV_per_atom": 10, "magnetic_order": "none"}, "notes_on_the_results": {"notes": ["By Löwdin's projections, I's p orbital along the axis of Vzz holds 1.97 electrons, and the two across it 1.77 each on average. These counts move charge from anions to cations, so they compare only between sites with like neighbours, and to about 0.03 electron. In our tests an imbalance of under 0.2 electron followed the gradient poorly."]}, "run_times": {"this_property": ["r²SCAN single point with electric field gradients (14 atoms, 147 k-points): 7 s on 16 vCPUs (AMD EPYC).", "r²SCAN single point (14 atoms, 147 k-points): 21 s on 16 vCPUs (Intel Xeon).", "Together these used 7.5 vCPU-minutes."]}}